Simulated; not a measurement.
{"formula": "Hf2Ni9As", "space_group": "P4/mmm", "property": "optical response and colour of a metal", "method": {"name": "r²SCAN", "program": "dft", "known_error": "In our tests on 21 metals, its reflectance near 633 nm missed the measured one by 4 percentage points in the median, but by 19 to 28 in copper, TiN and AuAl₂, and in an earlier test by 38 in VN."}, "notes": ["The spectrum is that of independent particles, without local fields or spin–orbit coupling. The free electrons' damping isn't calculated, but taken as 0.1 eV. The transitions between bands are smeared by 0.1 eV, and their lifetimes, which would smooth peaks and dips, are left out.", "A reflectance is a flat surface's at normal incidence, and the colour is that of its mirror reflection in daylight. They and ε are means over polarisations. The film is free-standing and has that mean ε, and the sunlight is AM1.5G. The sphere is far smaller than the wavelength, and a value for a range is a mean over photon energy. The dip is the lowest clear local minimum from 390 to 750 nm, and its place is only rough.", "The lowest plasmon is taken as the first energy at which ε₁ rises through zero with an ε₂ under 2, or under 5 if that zero is sharp. The strongest peak of energy loss can lie far higher. Over 8 eV ε₁ often grazes zero, so the plasmon can be many eV wide, and another zero could have counted. Its energy hasn't been tested against measurement."], "values": {"unscreened_plasma_energy_of_free_electrons_eV": 1.94, "least_unscreened_plasma_energy_over_polarisations_eV": 1.02, "polarisation_of_plasmon_and_onset": "across c", "lowest_plasmon_eV": 17.51, "interband_onset_eV": null, "reflectance_percent": {"450 nm": 53, "550 nm": 58, "633 nm": 61, "650 nm": 62}, "permittivity_at_633_nm": {"ε1": -0.85, "ε2": 30}, "dip_in_reflectance": {"wavelength_nm": 500, "reflectance_percent": 51}, "interband_ε2": {"0.5 eV": 20, "0.75 eV": 41, "1 eV": 40, "1.25 eV": 43, "1.5 eV": 43, "2 eV": 29, "3 eV": 19, "5 eV": 8.8}, "plasmonic_quality_−ε1/ε2_at_633_nm": 0.03, "colour_CIELAB": {"L*": 80, "a*": 2, "b*": 5, "C*": 5}, "sunlight_absorbed_by_an_opaque_piece_percent": 41, "daylight_through_a_10_nm_film_percent": 18, "width_of_hyperbolic_range_eV": 0.0, "absorption_of_a_small_sphere_in_water_um2_per_um3": {"400 to 700 nm": 11, "700 to 1350 nm": 2.7}, "mean_interband_ε2_from_800_to_2500_nm": 38}, "structure": {"cell": {"a": 3.657, "c": 10.879}, "sites": [["Hf", "2g", 0, 0, 0.3297], ["Ni", "1c", 0.5, 0.5, 0], ["Ni", "2e", 0, 0.5, 0.5], ["Ni", "2h", 0.5, 0.5, 0.3276], ["Ni", "4i", 0, 0.5, 0.1569], ["As", "1a", 0, 0, 0]], "relaxed_in": "r²SCAN", "starting_structure": "a calculated one from the Alexandria database"}, "ground_state": {"method": "r²SCAN", "program": "dft", "energy_above_hull_meV_per_atom": 51, "magnetic_order": "none"}, "notes_on_the_results": {"notes": ["The free electrons' plasma energy is 1.94 eV (2.3 across c and 1.0 along c). The plasmon is given for light polarised across c, where the crystal conducts best. That polarisation's ε₁ first rises through zero at 0.29 eV, but with an ε₂ of 39 that is too damped to count as a plasmon. The lowest zero that is sharp, or has little loss, is the plasmon at 17.51 eV.", "Up to 8 eV, the mean ε₂ of the transitions between bands has a local peak of 45 at 1.6 eV. For light polarised across c, the ε₂ of the transitions between bands is already over 1 at 0.3 eV, the lowest energy that is looked at, so no onset is given. A clear window, in which it stays under 1 just above the plasmon, is looked for only where the plasmon lies under 5 eV.", "At 633 nm, by axis, ε is 0.29 + 30i across c and −3.1 + 31i along c. Depending on the polarisation, it reflects 60% across c and 62% along c, a contrast of 2 points.", "The absorption of a small sphere of it in water has no strong, clear peak between 0.5 and 5 eV, but rises to 61 μm² per μm³ by 5 eV. The sphere's plasmon needs ε₁ near −3.5 and a small ε₂.", "From 1.72 eV to 2.11 eV, ε₁ is negative for one polarisation and positive for another, and that is the widest of several such stretches. But to count as hyperbolic it has to be larger in size than ε₂ in both, and no such range is 0.05 eV wide. Within that stretch it comes nearest at 1.78 eV, where ε is 2.2 + 38i across c and −2.4 + 39i along c."]}, "run_times": {"this_property": ["r²SCAN single point with independent-particle optics (12 atoms, 392 k-points, 218 bands, k·p interpolation between the k-points): 4.3 min on 4 vCPUs (AMD EPYC)."]}}